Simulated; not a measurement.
{"formula": "MgCdO2", "space_group": "R-3m", "property": "band gap under pressure", "method": {"name": "r²SCAN, from cells of slightly less and more volume with the shape and atoms relaxed, at 0 K", "program": "dft", "known_error": "In our tests of r²SCAN on nine mostly stiff crystals without moments, the gap's dE/d ln V was on average 1.0 eV from the measured one and its dE/dP 7 meV per GPa, though a soft crystal's error per GPa can be many times that."}, "notes": ["The remaining notes are on the crystal's structure and ground state.", "The gap of an oxide of Zn, Cd, In or tetravalent Sn in r²SCAN is often half the real one."], "values": {"gap_slope_with_pressure_meV_per_GPa": 28.3, "gap_slope_with_log_volume_eV": -4.36, "least_direct_gap_slope_with_log_volume_eV": -5.49, "hydrostatic_bulk_modulus_GPa": 154}, "structure": {"cell": {"a": 3.139, "c": 15.717}, "sites": [["Mg", "3a", 0, 0, 0], ["Cd", "3b", 0, 0, 0.5], ["O", "6c", 0, 0, 0.2604]], "relaxed_in": "r²SCAN", "starting_structure": "a calculated one from the Open Quantum Materials Database"}, "ground_state": {"method": "r²SCAN", "program": "dft", "energy_above_hull_meV_per_atom": 59, "band_gap_eV": 2.06, "magnetic_order": "none"}, "notes_on_the_results": {"notes": ["With 2% less and more volume (steps of 0.02 in ln V), and the shape and atoms relaxed, the pressure changes by +3.22 and −2.95 GPa, which is a bulk modulus of 154 GPa. Each 1% of volume changes a by 0.36% and c by 0.29%.", "The r²SCAN gap changes by +88 meV when squeezed and by −87 meV when stretched, so dE/d ln V is −4.36 eV and dE/dP is 28.3 meV per GPa.", "The least direct gap changes by +111 meV when squeezed and by −109 meV when stretched, so its dE/d ln V is −5.49 eV and its dE/dP is 35.7 meV per GPa."]}, "run_times": {"this_property": ["r²SCAN relaxation in a fixed cell, 5 runs (4 atoms, 864 k-points): from 5 s (1 step) to 8 s (3 steps) on 4 vCPUs (AMD EPYC), summing to 32 s.", "r²SCAN single point with band energies, 3 runs (4 atoms, bands at 70 k-points): from 5 s (256 k-points) to 5 s (196 k-points) on 4 vCPUs (AMD EPYC), summing to 15 s.", "Together these used 3.1 vCPU-minutes."]}}